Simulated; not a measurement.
{"material": "amorphous Si₀.₆P₀.₄O₂.₂ on GaN", "family": "amorphous insulators on GaN and silicon carbide", "design": {"channel": "GaN", "host": "Si", "guest": "P", "share": 0.4, "nitrogen": 0}, "what": "one periodic stack of amorphous Si₀.₆P₀.₄O₂.₂ and GaN(0001), with two interfaces", "formula": "Ga120H18N120O86P14Si21", "method": "Quenched from the melt with the learned potential PET-MAD, and partly relaxed in r²SCAN with the channel's inner planes held. The barriers use this stack's line-up, HSE06 edges for the channel, and dielectric-dependent PBE0 edges for the vibrating glass. The channel is two mirrored halves, whose backs are capped with hydrogen and face each other across a gap.", "check_against_measurements": {"summary": "Barriers for holes were compared with 18 photoemission values from three groups, mostly of simple oxides on GaN. A change of insulator within one group's values was 0.63 eV off, against 1.03 eV for predicting no change, but among the metal oxides alone it was hardly better than predicting no change. Barriers for electrons failed the same check (1.6 eV off, no better than no change), and oxynitrides, the interface's own dipole and the other properties are unchecked.", "properties": {"barrier for holes": {"bar": "missed, with an error in a change of 0.63 eV, where 0.5 was allowed and predicting no change gives 1.03", "least_change_taken_as_resolved": "0.65 eV"}}, "failed": {"barrier for electrons": "an error in a change of 1.63 eV, against a bar of 0.50 and 1.60 for predicting no change"}}, "known_limit": "Against 12 measured cases on GaN and SiC, ten of this method's conduction edges were within about 0.8 eV, as often high as low. MgO's was about 3 eV too low, and that of an oxide of Al and Ti 1.5 eV too high. So a change in the barrier for electrons between insulators was no better than predicting none.", "caveats": ["By our own rule, a cell is partly crystallised if its cations' strongest Bragg peak is over half a perfect crystal's. Glassy ones have 0.15 to 0.4 of it, and some lie between.", "The hybrid's gaps of these glasses can miss those of real films by about 2 eV either way. Silica's is 9.9 eV against a measured 8.9 (Afanas'ev and Stesmans, 2000), and MgO's barriers on GaN are 2.3 eV for holes and 0.1 for electrons, against a measured 1.2 and 2.8 (Supardan and colleagues, 2019)."], "against_photoemission": "This very pair wasn't compared. In the check's SiO₂ on GaN, the barrier for holes is within 0.1 eV of the median of 2 series of measurements (whose values span 1.2 eV). This design may miss by another amount.", "quench_ps": 13.8, "partly_crystallised": false, "strongest_bragg_peak_of_the_cations": 0.19, "barriers_ev": {"electrons": 4.712, "holes": 1.898}, "r2scan_gap_at_one_k_point_ev": 0.834, "largest_force_left_ev_angstrom": 0.083, "structure_from_learned_potential": {"lattice_angstrom": [[9.567, 5.524, 0.0], [-9.567, 5.524, 0.0], [0.0, 0.0, 46.559]], "sites_fractional": [["Ga", 0.9969, 0.4941, 0.6045], ["Ga", 0.1829, 0.8445, 0.6076], ["Ga", 0.0137, 0.0077, 0.6034], ["Ga", 0.171, 0.3345, 0.5988], ["Ga", 0.3439, 0.6696, 0.6069], ["Ga", 0.3398, 0.1713, 0.5973], ["Ga", 0.5069, 0.5035, 0.5977], ["Ga", 0.6703, 0.8287, 0.6019], ["Ga", 0.5072, 0.9977, 0.6016], ["Ga", 0.6686, 0.3313, 0.5976], ["Ga", 0.8395, 0.6681, 0.6006], ["Ga", 0.8378, 0.1675, 0.6023], ["N", 0.1708, 0.6669, 0.5941], ["N", 0.3415, 0.0036, 0.5884], ["N", 0.1713, 0.1684, 0.5859], ["N", 0.3389, 0.5051, 0.5891], ["N", 0.5045, 0.8269, 0.5882], ["N", 0.504, 0.3379, 0.585], ["N", 0.6745, 0.6679, 0.5864], ["N", 0.8398, 0.9994, 0.591], ["N", 0.6722, 0.1635, 0.5876], ["N", 0.8386, 0.5011, 0.5883], ["N", 0.0116, 0.8375, 0.5914], ["N", 0.0026, 0.3348, 0.5884], ["Ga", 0.1677, 0.6671, 0.5489], ["Ga", 0.3339, 0.9992, 0.5466], ["Ga", 0.1664, 0.1664, 0.5452], ["Ga", 0.3341, 0.502, 0.5466], ["Ga", 0.5, 0.8313, 0.5468], ["Ga", 0.5001, 0.3339, 0.5444], ["Ga", 0.668, 0.6675, 0.5454], ["Ga", 0.8343, 0.9998, 0.5475], ["Ga", 0.6669, 0.1649, 0.5461], ["Ga", 0.8348, 0.5008, 0.5463], ["Ga", 0.003, 0.8349, 0.5479], ["Ga", 0.9994, 0.3338, 0.5465], ["N", 0.0, 0.5, 0.5331], ["N", 0.1667, 0.8333, 0.5331], ["N", 0.0, 0.0, 0.5331], ["N", 0.1667, 0.3333, 0.5331], ["N", 0.3333, 0.6667, 0.5331], ["N", 0.3333, 0.1667, 0.5331], ["N", 0.5, 0.5, 0.5331], ["N", 0.6667, 0.8333, 0.5331], ["N", 0.5, 0.0, 0.5331], ["N", 0.6667, 0.3333, 0.5331], ["N", 0.8333, 0.6667, 0.5331], ["N", 0.8333, 0.1667, 0.5331], ["Ga", 0.0, 0.5, 0.4911], ["Ga", 0.1667, 0.8333, 0.4911], ["Ga", 0.0, 0.0, 0.4911], ["Ga", 0.1667, 0.3333, 0.4911], ["Ga", 0.3333, 0.6667, 0.4911], ["Ga", 0.3333, 0.1667, 0.4911], ["Ga", 0.5, 0.5, 0.4911], ["Ga", 0.6667, 0.8333, 0.4911], ["Ga", 0.5, 0.0, 0.4911], ["Ga", 0.6667, 0.3333, 0.4911], ["Ga", 0.8333, 0.6667, 0.4911], ["Ga", 0.8333, 0.1667, 0.4911], ["N", 0.1667, 0.6667, 0.4773], ["N", 0.3333, 1.0, 0.4773], ["N", 0.1667, 0.1667, 0.4773], ["N", 0.3333, 0.5, 0.4773], ["N", 0.5, 0.8333, 0.4773], ["N", 0.5, 0.3333, 0.4773], ["N", 0.6667, 0.6667, 0.4773], ["N", 0.8333, 1.0, 0.4773], ["N", 0.6667, 0.1667, 0.4773], ["N", 0.8333, 0.5, 0.4773], ["N", 0.0, 0.8333, 0.4773], ["N", 1.0, 0.3333, 0.4773], ["Ga", 0.1667, 0.6667, 0.4353], ["Ga", 0.3333, 1.0, 0.4353], ["Ga", 0.1667, 0.1667, 0.4353], ["Ga", 0.3333, 0.5, 0.4353], ["Ga", 0.5, 0.8333, 0.4353], ["Ga", 0.5, 0.3333, 0.4353], ["Ga", 0.6667, 0.6667, 0.4353], ["Ga", 0.8333, 1.0, 0.4353], ["Ga", 0.6667, 0.1667, 0.4353], ["Ga", 0.8333, 0.5, 0.4353], ["Ga", 0.0, 0.8333, 0.4353], ["Ga", 1.0, 0.3333, 0.4353], ["N", 0.0, 0.5, 0.4215], ["N", 0.1667, 0.8333, 0.4215], ["N", 0.0, 0.0, 0.4215], ["N", 0.1667, 0.3333, 0.4215], ["N", 0.3333, 0.6667, 0.4215], ["N", 0.3333, 0.1667, 0.4215], ["N", 0.5, 0.5, 0.4215], ["N", 0.6667, 0.8333, 0.4215], ["N", 0.5, 0.0, 0.4215], ["N", 0.6667, 0.3333, 0.4215], ["N", 0.8333, 0.6667, 0.4215], ["N", 0.8333, 0.1667, 0.4215], ["Ga", 0.0, 0.5, 0.3795], ["Ga", 0.1667, 0.8333, 0.3795], ["Ga", 0.0, 0.0, 0.3795], ["Ga", 0.1667, 0.3333, 0.3795], ["Ga", 0.3333, 0.6667, 0.3795], ["Ga", 0.3333, 0.1667, 0.3795], ["Ga", 0.5, 0.5, 0.3795], ["Ga", 0.6667, 0.8333, 0.3795], ["Ga", 0.5, 0.0, 0.3795], ["Ga", 0.6667, 0.3333, 0.3795], ["Ga", 0.8333, 0.6667, 0.3795], ["Ga", 0.8333, 0.1667, 0.3795], ["N", 0.1667, 0.6667, 0.3657], ["N", 0.3333, 1.0, 0.3657], ["N", 0.1667, 0.1667, 0.3657], ["N", 0.3333, 0.5, 0.3657], ["N", 0.5, 0.8333, 0.3657], ["N", 0.5, 0.3333, 0.3657], ["N", 0.6667, 0.6667, 0.3657], ["N", 0.8333, 1.0, 0.3657], ["N", 0.6667, 0.1667, 0.3657], ["N", 0.8333, 0.5, 0.3657], ["N", 0.0, 0.8333, 0.3657], ["N", 1.0, 0.3333, 0.3657], ["H", 0.3333, 1.0, 0.3438], ["H", 0.1667, 0.1667, 0.3438], ["H", 0.3333, 0.5, 0.3438], ["H", 0.5, 0.8333, 0.3438], ["H", 0.6667, 0.6667, 0.3438], ["H", 0.6667, 0.1667, 0.3438], ["H", 0.8333, 0.5, 0.3438], ["H", 0.0, 0.8333, 0.3438], ["H", 1.0, 0.3333, 0.3438], ["Ga", 0.0022, 0.5023, 0.0009], ["Ga", 0.1656, 0.8422, 0.0004], ["Ga", 0.9979, 0.0061, 0.0023], ["Ga", 0.171, 0.3358, 0.0008], ["Ga", 0.3302, 0.6752, 0.0021], ["Ga", 0.3309, 0.1703, 0.9993], ["Ga", 0.5007, 0.5062, 0.9961], ["Ga", 0.6594, 0.8351, 0.9981], ["Ga", 0.502, 0.0085, 0.0023], ["Ga", 0.6625, 0.3344, 0.0007], ["Ga", 0.8305, 0.673, 0.9986], ["Ga", 0.8327, 0.168, 0.9988], ["N", 0.1646, 0.6748, 0.0145], ["N", 0.3346, 0.0053, 0.0141], ["N", 0.1683, 0.1696, 0.0155], ["N", 0.3379, 0.512, 0.0133], ["N", 0.4969, 0.8388, 0.0143], ["N", 0.4962, 0.3396, 0.0126], ["N", 0.6639, 0.6715, 0.0129], ["N", 0.8243, 0.9988, 0.0137], ["N", 0.6682, 0.1709, 0.0153], ["N", 0.8332, 0.5043, 0.0121], ["N", 0.9964, 0.8365, 0.0136], ["N", 0.0012, 0.3331, 0.0133], ["Ga", 0.1666, 0.668, 0.0562], ["Ga", 0.3336, 0.001, 0.0559], ["Ga", 0.1676, 0.1671, 0.0563], ["Ga", 0.3352, 0.5017, 0.0553], ["Ga", 0.5005, 0.8341, 0.056], ["Ga", 0.4988, 0.3345, 0.0549], ["Ga", 0.6658, 0.6672, 0.0548], ["Ga", 0.8311, 0.9996, 0.0554], ["Ga", 0.6675, 0.1673, 0.0563], ["Ga", 0.8331, 0.5008, 0.055], ["Ga", 0.999, 0.8333, 0.0556], ["Ga", 1.0, 0.3322, 0.0554], ["N", 0.0, 0.5, 0.0695], ["N", 0.1667, 0.8333, 0.0695], ["N", 0.0, 0.0, 0.0695], ["N", 0.1667, 0.3333, 0.0695], ["N", 0.3333, 0.6667, 0.0695], ["N", 0.3333, 0.1667, 0.0695], ["N", 0.5, 0.5, 0.0695], ["N", 0.6667, 0.8333, 0.0695], ["N", 0.5, 0.0, 0.0695], ["N", 0.6667, 0.3333, 0.0695], ["N", 0.8333, 0.6667, 0.0695], ["N", 0.8333, 0.1667, 0.0695], ["Ga", 0.0, 0.5, 0.1116], ["Ga", 0.1667, 0.8333, 0.1116], ["Ga", 0.0, 0.0, 0.1116], ["Ga", 0.1667, 0.3333, 0.1116], ["Ga", 0.3333, 0.6667, 0.1116], ["Ga", 0.3333, 0.1667, 0.1116], ["Ga", 0.5, 0.5, 0.1116], ["Ga", 0.6667, 0.8333, 0.1116], ["Ga", 0.5, 0.0, 0.1116], ["Ga", 0.6667, 0.3333, 0.1116], ["Ga", 0.8333, 0.6667, 0.1116], ["Ga", 0.8333, 0.1667, 0.1116], ["N", 0.1667, 0.6667, 0.1253], ["N", 0.3333, 1.0, 0.1253], ["N", 0.1667, 0.1667, 0.1253], ["N", 0.3333, 0.5, 0.1253], ["N", 0.5, 0.8333, 0.1253], ["N", 0.5, 0.3333, 0.1253], ["N", 0.6667, 0.6667, 0.1253], ["N", 0.8333, 1.0, 0.1253], ["N", 0.6667, 0.1667, 0.1253], ["N", 0.8333, 0.5, 0.1253], ["N", 0.0, 0.8333, 0.1253], ["N", 1.0, 0.3333, 0.1253], ["Ga", 0.1667, 0.6667, 0.1673], ["Ga", 0.3333, 1.0, 0.1673], ["Ga", 0.1667, 0.1667, 0.1673], ["Ga", 0.3333, 0.5, 0.1673], ["Ga", 0.5, 0.8333, 0.1673], ["Ga", 0.5, 0.3333, 0.1673], ["Ga", 0.6667, 0.6667, 0.1673], ["Ga", 0.8333, 1.0, 0.1673], ["Ga", 0.6667, 0.1667, 0.1673], ["Ga", 0.8333, 0.5, 0.1673], ["Ga", 0.0, 0.8333, 0.1673], ["Ga", 1.0, 0.3333, 0.1673], ["N", 0.0, 0.5, 0.1811], ["N", 0.1667, 0.8333, 0.1811], ["N", 0.0, 0.0, 0.1811], ["N", 0.1667, 0.3333, 0.1811], ["N", 0.3333, 0.6667, 0.1811], ["N", 0.3333, 0.1667, 0.1811], ["N", 0.5, 0.5, 0.1811], ["N", 0.6667, 0.8333, 0.1811], ["N", 0.5, 0.0, 0.1811], ["N", 0.6667, 0.3333, 0.1811], ["N", 0.8333, 0.6667, 0.1811], ["N", 0.8333, 0.1667, 0.1811], ["Ga", 0.0, 0.5, 0.2231], ["Ga", 0.1667, 0.8333, 0.2231], ["Ga", 0.0, 0.0, 0.2231], ["Ga", 0.1667, 0.3333, 0.2231], ["Ga", 0.3333, 0.6667, 0.2231], ["Ga", 0.3333, 0.1667, 0.2231], ["Ga", 0.5, 0.5, 0.2231], ["Ga", 0.6667, 0.8333, 0.2231], ["Ga", 0.5, 0.0, 0.2231], ["Ga", 0.6667, 0.3333, 0.2231], ["Ga", 0.8333, 0.6667, 0.2231], ["Ga", 0.8333, 0.1667, 0.2231], ["N", 0.1667, 0.6667, 0.2369], ["N", 0.3333, 1.0, 0.2369], ["N", 0.1667, 0.1667, 0.2369], ["N", 0.3333, 0.5, 0.2369], ["N", 0.5, 0.8333, 0.2369], ["N", 0.5, 0.3333, 0.2369], ["N", 0.6667, 0.6667, 0.2369], ["N", 0.8333, 1.0, 0.2369], ["N", 0.6667, 0.1667, 0.2369], ["N", 0.8333, 0.5, 0.2369], ["N", 0.0, 0.8333, 0.2369], ["N", 1.0, 0.3333, 0.2369], ["H", 0.3333, 1.0, 0.2588], ["H", 0.1667, 0.1667, 0.2588], ["H", 0.3333, 0.5, 0.2588], ["H", 0.5, 0.8333, 0.2588], ["H", 0.6667, 0.6667, 0.2588], ["H", 0.6667, 0.1667, 0.2588], ["H", 0.8333, 0.5, 0.2588], ["H", 0.0, 0.8333, 0.2588], ["H", 1.0, 0.3333, 0.2588], ["O", 0.1617, 0.866, 0.9614], ["O", 0.6253, 0.2833, 0.9634], ["O", 0.1065, 0.0934, 0.8191], ["Si", 0.8525, 0.7614, 0.794], ["P", 0.8882, 0.7007, 0.8587], ["Si", 0.4239, 0.8836, 0.8803], ["O", 0.2185, 0.0536, 0.7697], ["O", 0.1146, 0.3304, 0.8365], ["Si", 0.5456, 0.3621, 0.7377], ["O", 0.7366, 0.7152, 0.7345], ["O", 0.5568, 0.3704, 0.7731], ["O", 0.8931, 0.1045, 0.7249], ["P", 0.8276, 0.6393, 0.738], ["P", 0.7992, 0.0285, 0.8548], ["O", 0.9035, 0.7474, 0.8272], ["O", 0.3471, 0.4835, 0.8645], ["O", 0.5463, 0.5001, 0.6398], ["Si", 0.5458, 0.6842, 0.7845], ["O", 0.2731, 0.6001, 0.8235], ["O", 0.8187, 0.6944, 0.9593], ["O", 0.779, 0.1366, 0.8726], ["O", 0.7139, 0.5002, 0.9213], ["O", 0.3397, 0.7882, 0.6827], ["O", 0.8501, 0.6453, 0.7726], ["Si", 0.1769, 0.602, 0.9415], ["O", 0.8355, 0.1772, 0.6422], ["O", 0.111, 0.6564, 0.9172], ["P", 0.3558, 0.6587, 0.6792], ["P", 0.0352, 0.1629, 0.7356], ["P", 0.8726, 0.3033, 0.6616], ["O", 0.3468, 0.2345, 0.6366], ["O", 0.2431, 0.8988, 0.6448], ["O", 0.5835, 0.2366, 0.7273], ["O", 0.6989, 0.3134, 0.8621], ["O", 0.0612, 0.514, 0.9642], ["O", 0.9956, 0.0686, 0.9669], ["Si", 0.4872, 0.8522, 0.9454], ["Si", 0.0932, 0.0622, 0.786], ["P", 0.4917, 0.3915, 0.8004], ["O", 0.76, 0.0148, 0.8246], ["O", 0.4914, 0.9326, 0.6377], ["O", 0.8009, 0.1786, 0.9604], ["Si", 0.3545, 0.3549, 0.8801], ["O", 0.4944, 0.3562, 0.8717], ["P", 0.2542, 0.0861, 0.7367], ["O", 0.621, 0.4393, 0.8213], ["O", 0.5094, 0.0459, 0.8714], ["O", 0.6641, 0.192, 0.9147], ["O", 0.0874, 0.2335, 0.9222], ["O", 0.3628, 0.2754, 0.8117], ["O", 0.6042, 0.2887, 0.6338], ["O", 0.9272, 0.4354, 0.6428], ["O", 0.1683, 0.3158, 0.6377], ["Si", 0.2326, 0.367, 0.9333], ["O", 0.2579, 0.8137, 0.8758], ["O", 0.2324, 0.5102, 0.9253], ["O", 0.7491, 0.274, 0.681], ["Si", 0.7923, 0.8426, 0.8986], ["O", 0.2731, 0.9859, 0.7199], ["O", 0.3662, 0.2402, 0.7361], ["O", 0.5999, 0.8212, 0.9598], ["O", 0.3597, 0.6315, 0.6468], ["O", 0.4693, 0.5196, 0.7944], ["Si", 0.1274, 0.6647, 0.8831], ["O", 0.1323, 0.5317, 0.8706], ["Si", 0.636, 0.4128, 0.8553], ["O", 0.6588, 0.767, 0.6401], ["Si", 0.106, 0.1839, 0.8457], ["P", 0.6837, 0.655, 0.6537], ["O", 0.5568, 0.5374, 0.9573], ["O", 0.0658, 0.1779, 0.7686], ["O", 0.3336, 0.9853, 0.9206], ["O", 0.018, 0.484, 0.7227], ["O", 0.4806, 0.6785, 0.6968], ["O", 0.3123, 0.1305, 0.9606], ["Si", 0.6629, 0.1764, 0.949], ["Si", 0.5091, 0.3372, 0.65], ["O", 0.8773, 0.9792, 0.917], ["O", 0.997, 0.6589, 0.8649], ["O", 0.9062, 0.8137, 0.8799], ["O", 0.5263, 0.0094, 0.959], ["O", 0.9567, 0.0809, 0.8611], ["P", 0.6927, 0.5975, 0.9393], ["O", 0.3553, 0.3696, 0.914], ["O", 0.3127, 0.8459, 0.8149], ["O", 0.6742, 0.6405, 0.6848], ["O", 0.122, 0.0093, 0.9248], ["O", 0.7441, 0.5761, 0.8639], ["O", 0.0844, 0.0593, 0.641], ["O", 0.7022, 0.7462, 0.7961], ["O", 0.6848, 0.7071, 0.9162], ["Si", 0.0225, 0.0746, 0.9337], ["O", 0.7217, 0.8852, 0.8723], ["O", 0.9957, 0.3208, 0.6812], ["O", 0.1311, 0.3254, 0.7244], ["O", 0.7257, 0.4836, 0.7318], ["O", 0.2249, 0.524, 0.6908], ["P", 0.3776, 0.7646, 0.8231], ["O", 0.1118, 0.0839, 0.7251], ["Si", 0.2168, 0.4854, 0.8492], ["Si", 0.5871, 0.2163, 0.694], ["P", 0.2408, 0.9978, 0.9417], ["O", 0.3267, 0.7295, 0.958], ["O", 0.8099, 0.655, 0.6401], ["P", 0.1911, 0.2046, 0.6528], ["O", 0.4788, 0.8486, 0.9104], ["O", 0.5179, 0.6946, 0.7508], ["O", 0.4877, 0.7729, 0.8012], ["O", 0.958, 0.9115, 0.7816], ["O", 0.9576, 0.7101, 0.7218], ["O", 0.4544, 0.8004, 0.8533], ["O", 0.4793, 0.068, 0.68], ["P", 0.0848, 0.4188, 0.7079], ["Si", 0.5725, 0.6412, 0.7229], ["O", 0.5363, 0.3264, 0.6827], ["Si", 0.3833, 0.9273, 0.6619], ["Si", 0.6588, 0.1744, 0.8809], ["O", 0.2329, 0.2335, 0.6825], ["O", 0.2591, 0.358, 0.9665], ["O", 0.5002, 0.4757, 0.7251], ["O", 0.2235, 0.2107, 0.8688]]}, "structure_after_r2scan": {"lattice_angstrom": [[9.567, 5.524, 0.0], [-9.567, 5.524, 0.0], [0.0, 0.0, 46.559]], "sites_fractional": [["Ga", 0.9944, 0.4917, 0.6053], ["Ga", 0.1793, 0.8419, 0.608], ["Ga", 0.0115, 0.0056, 0.6034], ["Ga", 0.1698, 0.3337, 0.5994], ["Ga", 0.343, 0.6694, 0.6078], ["Ga", 0.3377, 0.1694, 0.5976], ["Ga", 0.5052, 0.5014, 0.598], ["Ga", 0.6689, 0.8266, 0.6024], ["Ga", 0.5041, 0.9946, 0.6023], ["Ga", 0.6667, 0.3291, 0.5982], ["Ga", 0.838, 0.6666, 0.6007], ["Ga", 0.8358, 0.1654, 0.6031], ["N", 0.169, 0.6649, 0.5944], ["N", 0.3391, 0.0015, 0.5887], ["N", 0.1699, 0.1675, 0.5861], ["N", 0.3376, 0.5043, 0.5893], ["N", 0.5039, 0.8257, 0.5884], ["N", 0.5022, 0.3357, 0.5851], ["N", 0.6727, 0.666, 0.5864], ["N", 0.8381, 0.998, 0.5911], ["N", 0.67, 0.1611, 0.588], ["N", 0.8368, 0.4989, 0.5885], ["N", 0.0097, 0.836, 0.5911], ["N", 0.0007, 0.3328, 0.5888], ["Ga", 0.1675, 0.6667, 0.5492], ["Ga", 0.3338, 0.999, 0.5469], ["Ga", 0.1664, 0.1665, 0.5454], ["Ga", 0.3339, 0.502, 0.5469], ["Ga", 0.4999, 0.8312, 0.547], ["Ga", 0.5, 0.3337, 0.5446], ["Ga", 0.6678, 0.6674, 0.5455], ["Ga", 0.834, 0.9997, 0.5477], ["Ga", 0.6666, 0.1645, 0.5464], ["Ga", 0.8347, 0.5004, 0.5465], ["Ga", 0.0029, 0.8347, 0.5479], ["Ga", 0.9992, 0.3336, 0.5469], ["N", 0.0, 0.5, 0.5331], ["N", 0.1667, 0.8333, 0.5331], ["N", 0.0, 0.0, 0.5331], ["N", 0.1667, 0.3333, 0.5331], ["N", 0.3333, 0.6667, 0.5331], ["N", 0.3333, 0.1667, 0.5331], ["N", 0.5, 0.5, 0.5331], ["N", 0.6667, 0.8333, 0.5331], ["N", 0.5, 0.0, 0.5331], ["N", 0.6667, 0.3333, 0.5331], ["N", 0.8333, 0.6667, 0.5331], ["N", 0.8333, 0.1667, 0.5331], ["Ga", 0.0, 0.5, 0.4911], ["Ga", 0.1667, 0.8333, 0.4911], ["Ga", 0.0, 0.0, 0.4911], ["Ga", 0.1667, 0.3333, 0.4911], ["Ga", 0.3333, 0.6667, 0.4911], ["Ga", 0.3333, 0.1667, 0.4911], ["Ga", 0.5, 0.5, 0.4911], ["Ga", 0.6667, 0.8333, 0.4911], ["Ga", 0.5, 0.0, 0.4911], ["Ga", 0.6667, 0.3333, 0.4911], ["Ga", 0.8333, 0.6667, 0.4911], ["Ga", 0.8333, 0.1667, 0.4911], ["N", 0.1667, 0.6667, 0.4773], ["N", 0.3333, 1.0, 0.4773], ["N", 0.1667, 0.1667, 0.4773], ["N", 0.3333, 0.5, 0.4773], ["N", 0.5, 0.8333, 0.4773], ["N", 0.5, 0.3333, 0.4773], ["N", 0.6667, 0.6667, 0.4773], ["N", 0.8333, 1.0, 0.4773], ["N", 0.6667, 0.1667, 0.4773], ["N", 0.8333, 0.5, 0.4773], ["N", 0.0, 0.8333, 0.4773], ["N", 1.0, 0.3333, 0.4773], ["Ga", 0.1667, 0.6667, 0.4353], ["Ga", 0.3333, 1.0, 0.4353], ["Ga", 0.1667, 0.1667, 0.4353], ["Ga", 0.3333, 0.5, 0.4353], ["Ga", 0.5, 0.8333, 0.4353], ["Ga", 0.5, 0.3333, 0.4353], ["Ga", 0.6667, 0.6667, 0.4353], ["Ga", 0.8333, 1.0, 0.4353], ["Ga", 0.6667, 0.1667, 0.4353], ["Ga", 0.8333, 0.5, 0.4353], ["Ga", 0.0, 0.8333, 0.4353], ["Ga", 1.0, 0.3333, 0.4353], ["N", 0.0, 0.5, 0.4215], ["N", 0.1667, 0.8333, 0.4215], ["N", 0.0, 0.0, 0.4215], ["N", 0.1667, 0.3333, 0.4215], ["N", 0.3333, 0.6667, 0.4215], ["N", 0.3333, 0.1667, 0.4215], ["N", 0.5, 0.5, 0.4215], ["N", 0.6667, 0.8333, 0.4215], ["N", 0.5, 0.0, 0.4215], ["N", 0.6667, 0.3333, 0.4215], ["N", 0.8333, 0.6667, 0.4215], ["N", 0.8333, 0.1667, 0.4215], ["Ga", 0.0, 0.5, 0.3795], ["Ga", 0.1667, 0.8333, 0.3795], ["Ga", 0.0, 0.0, 0.3795], ["Ga", 0.1667, 0.3333, 0.3795], ["Ga", 0.3333, 0.6667, 0.3795], ["Ga", 0.3333, 0.1667, 0.3795], ["Ga", 0.5, 0.5, 0.3795], ["Ga", 0.6667, 0.8333, 0.3795], ["Ga", 0.5, 0.0, 0.3795], ["Ga", 0.6667, 0.3333, 0.3795], ["Ga", 0.8333, 0.6667, 0.3795], ["Ga", 0.8333, 0.1667, 0.3795], ["N", 0.1667, 0.6667, 0.3657], ["N", 0.3333, 1.0, 0.3657], ["N", 0.1667, 0.1667, 0.3657], ["N", 0.3333, 0.5, 0.3657], ["N", 0.5, 0.8333, 0.3657], ["N", 0.5, 0.3333, 0.3657], ["N", 0.6667, 0.6667, 0.3657], ["N", 0.8333, 1.0, 0.3657], ["N", 0.6667, 0.1667, 0.3657], ["N", 0.8333, 0.5, 0.3657], ["N", 0.0, 0.8333, 0.3657], ["N", 1.0, 0.3333, 0.3657], ["H", 0.3333, 1.0, 0.3438], ["H", 0.1667, 0.1667, 0.3438], ["H", 0.3333, 0.5, 0.3438], ["H", 0.5, 0.8333, 0.3438], ["H", 0.6667, 0.6667, 0.3438], ["H", 0.6667, 0.1667, 0.3438], ["H", 0.8333, 0.5, 0.3438], ["H", 0.0, 0.8333, 0.3438], ["H", 1.0, 0.3333, 0.3438], ["Ga", 0.9998, 0.4998, 0.0013], ["Ga", 0.1642, 0.8395, 0.0006], ["Ga", 0.9958, 0.0035, 0.0026], ["Ga", 0.1685, 0.3333, 0.0012], ["Ga", 0.3277, 0.6713, 0.0017], ["Ga", 0.3285, 0.1673, 0.9993], ["Ga", 0.5001, 0.5034, 0.9968], ["Ga", 0.6575, 0.8318, 0.9983], ["Ga", 0.5004, 0.005, 0.0022], ["Ga", 0.6596, 0.3297, 0.0003], ["Ga", 0.8289, 0.6708, 0.9988], ["Ga", 0.8303, 0.1656, 0.9991], ["N", 0.1633, 0.6723, 0.0146], ["N", 0.3335, 0.003, 0.0141], ["N", 0.1663, 0.1673, 0.0156], ["N", 0.3366, 0.5089, 0.0133], ["N", 0.4945, 0.8355, 0.0143], ["N", 0.4945, 0.3361, 0.0128], ["N", 0.6627, 0.6694, 0.0133], ["N", 0.8224, 0.9966, 0.0138], ["N", 0.6661, 0.1676, 0.0155], ["N", 0.8302, 0.501, 0.0119], ["N", 0.9954, 0.8341, 0.0137], ["N", 0.9988, 0.3306, 0.0136], ["Ga", 0.1666, 0.6679, 0.0561], ["Ga", 0.3336, 0.0008, 0.0558], ["Ga", 0.1674, 0.1669, 0.0564], ["Ga", 0.3351, 0.5015, 0.0553], ["Ga", 0.5, 0.8337, 0.0559], ["Ga", 0.4986, 0.3339, 0.0549], ["Ga", 0.6657, 0.6671, 0.0549], ["Ga", 0.8307, 0.9993, 0.0554], ["Ga", 0.6671, 0.1669, 0.0563], ["Ga", 0.8325, 0.5003, 0.0549], ["Ga", 0.9989, 0.833, 0.0556], ["Ga", 0.9996, 0.3319, 0.0555], ["N", 0.0, 0.5, 0.0695], ["N", 0.1667, 0.8333, 0.0695], ["N", 0.0, 0.0, 0.0695], ["N", 0.1667, 0.3333, 0.0695], ["N", 0.3333, 0.6667, 0.0695], ["N", 0.3333, 0.1667, 0.0695], ["N", 0.5, 0.5, 0.0695], ["N", 0.6667, 0.8333, 0.0695], ["N", 0.5, 0.0, 0.0695], ["N", 0.6667, 0.3333, 0.0695], ["N", 0.8333, 0.6667, 0.0695], ["N", 0.8333, 0.1667, 0.0695], ["Ga", 0.0, 0.5, 0.1116], ["Ga", 0.1667, 0.8333, 0.1116], ["Ga", 0.0, 0.0, 0.1116], ["Ga", 0.1667, 0.3333, 0.1116], ["Ga", 0.3333, 0.6667, 0.1116], ["Ga", 0.3333, 0.1667, 0.1116], ["Ga", 0.5, 0.5, 0.1116], ["Ga", 0.6667, 0.8333, 0.1116], ["Ga", 0.5, 0.0, 0.1116], ["Ga", 0.6667, 0.3333, 0.1116], ["Ga", 0.8333, 0.6667, 0.1116], ["Ga", 0.8333, 0.1667, 0.1116], ["N", 0.1667, 0.6667, 0.1253], ["N", 0.3333, 1.0, 0.1253], ["N", 0.1667, 0.1667, 0.1253], ["N", 0.3333, 0.5, 0.1253], ["N", 0.5, 0.8333, 0.1253], ["N", 0.5, 0.3333, 0.1253], ["N", 0.6667, 0.6667, 0.1253], ["N", 0.8333, 1.0, 0.1253], ["N", 0.6667, 0.1667, 0.1253], ["N", 0.8333, 0.5, 0.1253], ["N", 0.0, 0.8333, 0.1253], ["N", 1.0, 0.3333, 0.1253], ["Ga", 0.1667, 0.6667, 0.1673], ["Ga", 0.3333, 1.0, 0.1673], ["Ga", 0.1667, 0.1667, 0.1673], ["Ga", 0.3333, 0.5, 0.1673], ["Ga", 0.5, 0.8333, 0.1673], ["Ga", 0.5, 0.3333, 0.1673], ["Ga", 0.6667, 0.6667, 0.1673], ["Ga", 0.8333, 1.0, 0.1673], ["Ga", 0.6667, 0.1667, 0.1673], ["Ga", 0.8333, 0.5, 0.1673], ["Ga", 0.0, 0.8333, 0.1673], ["Ga", 1.0, 0.3333, 0.1673], ["N", 0.0, 0.5, 0.1811], ["N", 0.1667, 0.8333, 0.1811], ["N", 0.0, 0.0, 0.1811], ["N", 0.1667, 0.3333, 0.1811], ["N", 0.3333, 0.6667, 0.1811], ["N", 0.3333, 0.1667, 0.1811], ["N", 0.5, 0.5, 0.1811], ["N", 0.6667, 0.8333, 0.1811], ["N", 0.5, 0.0, 0.1811], ["N", 0.6667, 0.3333, 0.1811], ["N", 0.8333, 0.6667, 0.1811], ["N", 0.8333, 0.1667, 0.1811], ["Ga", 0.0, 0.5, 0.2231], ["Ga", 0.1667, 0.8333, 0.2231], ["Ga", 0.0, 0.0, 0.2231], ["Ga", 0.1667, 0.3333, 0.2231], ["Ga", 0.3333, 0.6667, 0.2231], ["Ga", 0.3333, 0.1667, 0.2231], ["Ga", 0.5, 0.5, 0.2231], ["Ga", 0.6667, 0.8333, 0.2231], ["Ga", 0.5, 0.0, 0.2231], ["Ga", 0.6667, 0.3333, 0.2231], ["Ga", 0.8333, 0.6667, 0.2231], ["Ga", 0.8333, 0.1667, 0.2231], ["N", 0.1667, 0.6667, 0.2369], ["N", 0.3333, 1.0, 0.2369], ["N", 0.1667, 0.1667, 0.2369], ["N", 0.3333, 0.5, 0.2369], ["N", 0.5, 0.8333, 0.2369], ["N", 0.5, 0.3333, 0.2369], ["N", 0.6667, 0.6667, 0.2369], ["N", 0.8333, 1.0, 0.2369], ["N", 0.6667, 0.1667, 0.2369], ["N", 0.8333, 0.5, 0.2369], ["N", 0.0, 0.8333, 0.2369], ["N", 1.0, 0.3333, 0.2369], ["H", 0.3333, 1.0, 0.2588], ["H", 0.1667, 0.1667, 0.2588], ["H", 0.3333, 0.5, 0.2588], ["H", 0.5, 0.8333, 0.2588], ["H", 0.6667, 0.6667, 0.2588], ["H", 0.6667, 0.1667, 0.2588], ["H", 0.8333, 0.5, 0.2588], ["H", 0.0, 0.8333, 0.2588], ["H", 1.0, 0.3333, 0.2588], ["O", 0.1632, 0.8599, 0.9614], ["O", 0.6153, 0.2677, 0.9637], ["O", 0.093, 0.0744, 0.8192], ["Si", 0.8367, 0.7467, 0.7935], ["P", 0.8768, 0.684, 0.8579], ["Si", 0.414, 0.868, 0.8803], ["O", 0.2019, 0.0378, 0.769], ["O", 0.0997, 0.3105, 0.838], ["Si", 0.5275, 0.3494, 0.7375], ["O", 0.7151, 0.7024, 0.7348], ["O", 0.538, 0.3587, 0.7729], ["O", 0.881, 0.1016, 0.7258], ["P", 0.8079, 0.6269, 0.7371], ["P", 0.7924, 0.0132, 0.855], ["O", 0.8891, 0.7292, 0.8264], ["O", 0.3341, 0.4647, 0.8651], ["O", 0.5427, 0.4953, 0.6393], ["Si", 0.5289, 0.6707, 0.7859], ["O", 0.2626, 0.5782, 0.823], ["O", 0.8139, 0.6917, 0.9597], ["O", 0.7745, 0.1249, 0.8719], ["O", 0.7194, 0.4921, 0.9234], ["O", 0.3307, 0.7805, 0.6835], ["O", 0.8333, 0.6321, 0.7714], ["Si", 0.1686, 0.5905, 0.941], ["O", 0.8283, 0.1722, 0.643], ["O", 0.0992, 0.6427, 0.917], ["P", 0.3468, 0.6509, 0.6799], ["P", 0.0228, 0.1548, 0.736], ["P", 0.8651, 0.2988, 0.6622], ["O", 0.3417, 0.2299, 0.6371], ["O", 0.2308, 0.8915, 0.6457], ["O", 0.568, 0.2241, 0.7275], ["O", 0.6876, 0.2968, 0.8614], ["O", 0.0569, 0.5076, 0.9648], ["O", 0.9906, 0.0543, 0.9666], ["Si", 0.4811, 0.8401, 0.9454], ["Si", 0.0776, 0.0468, 0.7858], ["P", 0.4744, 0.3777, 0.8006], ["O", 0.7559, 0.996, 0.8247], ["O", 0.4744, 0.9177, 0.6377], ["O", 0.7955, 0.1706, 0.9608], ["Si", 0.3437, 0.3369, 0.8804], ["O", 0.4868, 0.3424, 0.873], ["P", 0.2374, 0.0727, 0.7361], ["O", 0.6036, 0.423, 0.8213], ["O", 0.5041, 0.029, 0.8711], ["O", 0.6595, 0.1774, 0.9143], ["O", 0.0752, 0.2185, 0.9222], ["O", 0.3465, 0.2608, 0.812], ["O", 0.6005, 0.2848, 0.6342], ["O", 0.92, 0.4308, 0.6434], ["O", 0.1641, 0.3131, 0.6383], ["Si", 0.2205, 0.3533, 0.933], ["O", 0.2485, 0.8066, 0.8777], ["O", 0.2212, 0.4968, 0.9247], ["O", 0.7412, 0.2691, 0.6816], ["Si", 0.781, 0.8258, 0.8984], ["O", 0.2564, 0.9726, 0.7193], ["O", 0.3495, 0.2265, 0.7359], ["O", 0.5924, 0.8084, 0.9603], ["O", 0.3504, 0.6228, 0.6476], ["O", 0.4529, 0.5068, 0.7961], ["Si", 0.119, 0.6542, 0.8828], ["O", 0.1272, 0.5228, 0.8705], ["Si", 0.6236, 0.3955, 0.8549], ["O", 0.6548, 0.7638, 0.6405], ["Si", 0.0954, 0.165, 0.8461], ["P", 0.6813, 0.6516, 0.6535], ["O", 0.5551, 0.5241, 0.9582], ["O", 0.0522, 0.1656, 0.769], ["O", 0.3372, 0.9867, 0.9215], ["O", 0.0108, 0.476, 0.7249], ["O", 0.4727, 0.6723, 0.6974], ["O", 0.3, 0.1239, 0.9611], ["Si", 0.6571, 0.1652, 0.9485], ["Si", 0.5048, 0.3335, 0.6501], ["O", 0.8674, 0.9583, 0.9179], ["O", 0.9889, 0.6472, 0.8643], ["O", 0.8925, 0.7964, 0.8791], ["O", 0.5227, 0.9978, 0.9594], ["O", 0.9481, 0.0616, 0.8624], ["P", 0.6904, 0.5881, 0.9398], ["O", 0.3429, 0.352, 0.9144], ["O", 0.2877, 0.8202, 0.817], ["O", 0.667, 0.6282, 0.6842], ["O", 0.1164, 0.9969, 0.9244], ["O", 0.7351, 0.5574, 0.8639], ["O", 0.0778, 0.0552, 0.6411], ["O", 0.6859, 0.7294, 0.7967], ["O", 0.6742, 0.69, 0.9163], ["Si", 0.0143, 0.0593, 0.9333], ["O", 0.7089, 0.8726, 0.8733], ["O", 0.987, 0.3166, 0.6821], ["O", 0.1218, 0.3174, 0.7253], ["O", 0.7054, 0.4708, 0.7315], ["O", 0.2173, 0.5189, 0.6924], ["P", 0.359, 0.7434, 0.8238], ["O", 0.0952, 0.0724, 0.7252], ["Si", 0.205, 0.4674, 0.8494], ["Si", 0.577, 0.2083, 0.6942], ["P", 0.2377, 0.9924, 0.9417], ["O", 0.3205, 0.7171, 0.958], ["O", 0.8088, 0.6546, 0.6398], ["P", 0.1854, 0.2, 0.653], ["O", 0.4695, 0.8348, 0.9106], ["O", 0.4944, 0.6781, 0.7524], ["O", 0.4752, 0.7629, 0.8024], ["O", 0.941, 0.8975, 0.7814], ["O", 0.9353, 0.6968, 0.7203], ["O", 0.4343, 0.7756, 0.8543], ["O", 0.4716, 0.0602, 0.6798], ["P", 0.0761, 0.4121, 0.7091], ["Si", 0.5502, 0.6278, 0.7249], ["O", 0.5265, 0.3187, 0.6828], ["Si", 0.3711, 0.9184, 0.6625], ["Si", 0.6522, 0.1594, 0.8803], ["O", 0.222, 0.224, 0.683], ["O", 0.2476, 0.3512, 0.9663], ["O", 0.4797, 0.4626, 0.7251], ["O", 0.2143, 0.1916, 0.8689]]}, "definitions": "The barrier for holes is the channel's valence edge less the insulator's, and that for electrons is the insulator's conduction edge less the channel's. By our own rule, the glass's valence edge passes over one filled level for every 20 anions, which in oxides usually puts it 0.2 to 0.7 eV under the highest, and with nitrogen can put it further. Its conduction edge passes over up to as many empty levels that are spread over fewer than ten atoms.", "run_times": ["r²SCAN and HSE06 on the channel's crystal (4 atoms): 11 s on 16 vCPUs (Intel Xeon).", "melt, quench and vibrations of the glass with PET-MAD, 6 runs (112 atoms): 1,747 to 2,928 s each on 4 vCPUs (AMD EPYC).", "r²SCAN relaxation of the glass in the DFT code, 6 runs (112 atoms): 203 to 771 s each on 16 vCPUs (AMD EPYC, Intel Xeon).", "levels of the glass in the DFT code, once with HSE06 and twice with dielectric-dependent PBE0, 6 runs (112 atoms): 220 to 717 s each on 16 vCPUs (AMD EPYC, Intel Xeon).", "melt and quench of the insulator on the channel with PET-MAD, 10 runs (289 atoms): 1,293 to 3,683 s each on 16 vCPUs (AMD EPYC).", "r²SCAN relaxation of the stack in the DFT code, 10 runs (379 atoms): 334 to 2,213 s each on 16 vCPUs (AMD EPYC, Intel Xeon)."]}